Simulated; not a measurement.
{"formula": "HfSnO4", "space_group": "Cmmm", "property": "point defect", "of": {"defect": "Nb on Hf's site"}, "method": {"name": "HSE06 supercell at one k-point, with the atoms held where r²SCAN left them after a search in PBEsol, and corrected for its size", "program": "VASP 6.6.1, with our DFT code for the band gap and the permittivities, and pydefect 0.10.1 for the correction", "known_error": "Twenty donors' levels were 0.13 eV from measured ones on average, but the eight deeper than 0.1 eV were 0.3 off and the worst 1.2."}, "notes": ["Charges from +1 to −3 were calculated, in a supercell of 72 atoms whose images lie 9.6 Å apart. There, at one mean-value k-point, away from Γ, VASP relaxed 20 defect structures with PBEsol, and then, with r²SCAN, the best at each charge that the defect held. A relaxation stops, often at its first step in the second functional, once it is predicted to gain under 4 meV more in the first or 8 meV in the second, and that gain is counted. One that runs out of steps may have up to 50 meV left. The size correction (after Kumagai and Oba) uses a static permittivity of 14.2 to 17.7 by axis.", "Where Nb has a partly filled d or f shell, its levels are less sure, since its structures and spins come from semilocal functionals, and a hybrid too can misplace such a shell.", "Only the nearest neighbours are listed, so longer bonds may be left out.", "The remaining notes are on the crystal's structure and ground state.", "The gap in r²SCAN is typically 20 to 30% too narrow, by our tests."], "caution": "Some of these results are doubtful; see the notes after them.", "values": {"host_band_gap_eV": 4.12, "stable_charges": [1, 0], "further_charges_may_be_stable": true, "transition_levels": [{"charges": "+1/0", "above_valence_band_eV": 3.25, "below_conduction_band_eV": 0.86}]}, "structure": {"cell": {"a": 6.779, "b": 6.831, "c": 3.201}, "sites": [["Hf", "2a", 0, 0, 0], ["Sn", "2c", 0.5, 0, 0.5], ["O", "4h", 0.1957, 0, 0.5], ["O", "4i", 0, 0.3062, 0]], "relaxed_in": "r²SCAN", "starting_structure": "a calculated one, made by putting other elements into a structure from the Materials Project or the Crystallography Open Database and relaxing it with the learned potential PET-OMat"}, "ground_state": {"method": "r²SCAN", "program": "our DFT code", "energy_above_hull_meV_per_atom": 26, "magnetic_order": "none"}, "notes_on_the_results": {"notes": ["VASP then ran HSE06 on three of the defect's structures and on the perfect cell, with the atoms held. Those are the states that were stable in r²SCAN or might become so, with any other spin that lay lowest in PBEsol but that neither of the two could hold, and the hybrid hasn't tested any other charge. The valence-band top is the perfect cell's highest level, moved by r²SCAN's step from its k-point to the true top, and the gap of 4.1 eV is HSE06's by our DFT code. These values leave out spin–orbit coupling, which hardly changes the ground state's gap.", "As the Fermi level rises through the gap, the defect's charge goes from +1 to 0. (+1/0) lies 3.25 eV above the valence-band top and 0.86 eV below the conduction-band bottom. No negative state was found to be stable in the gap (but no starting structure put a second electron into the first one's distortion).", "Counting from the valence-band top, the study from r²SCAN's energies, in the same gap, has (+1/0) at 2.97 eV. That study's energy at a charge of 0 isn't plain r²SCAN's, whose self-interaction tends to spread a carrier. The trapped electron's energy is taken from its orbital, as calculated in the same structure without that carrier. Not all of that study's levels are settled.", "At a charge of +1, it has 6 O at 2.00 to 2.04 Å, where Hf had 6 O at 2.08 Å. At a charge of 0, with one unpaired electron and 86% of the atoms' spin on one Nb, it has 6 O at 2.05 to 2.09 Å, where Hf had 6 O at 2.08 Å.", "With self-interaction taken out, the study in r²SCAN traps an electron 1.14 eV from the conduction-band bottom, at a charge of 0. Methods can differ by half an eV or more on such a carrier, even on one structure.", "HSE06 often makes so wide a gap too narrow, by a few tenths of an eV or, in the widest, by over 2 eV, so levels may lie further from one edge or both than is given, and one just inside the true gap may be missed."]}, "run_times": {"this_property": ["Our DFT code, r²SCAN single point (6 atoms, 128 k-points): 15 s on 4 vCPUs (AMD EPYC 7R43).", "Our DFT code, HSE06 single point (6 atoms, 64 k-points): 5 s on 16 vCPUs (AMD EPYC).", "Our DFT code, r²SCAN single point with band energies (6 atoms, 250 k-points, bands at 4 k-points): 7 s on 4 vCPUs (Intel Xeon Platinum 8488C).", "Our DFT code, r²SCAN DFPT Γ-point phonons, permittivity and Born charges with their ground state (6 atoms, 128 k-points, further k-points of its own for the field's response): 26 s on 4 vCPUs (Intel Xeon 6975P-C).", "pydefect, finite-size charge corrections, 30 runs: 2 to 3 s each on 4 vCPUs, summing to 74 s.", "Its runs, timed or not, include those on the perfect crystal, and the semilocal search for the defect's structures."]}}